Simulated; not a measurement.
{"material": "Sb(0001) on La₂O₃(0001) (A-type sesquioxide structure)", "family": "metal films on oxides and halides", "design": {"metal": "Sb(0001)", "substrate": "La2O3(0001)"}, "interface": "Sb(0001) on La₂O₃(0001) (A-type sesquioxide structure)", "metal_structure": "α-arsenic", "model": "A clean film on a clean face, at 0 K. It is strained to a common cell with at least six of its atoms to a layer, and never to a smaller one or a multiple of that, even where the two lattices match, so it usually meets the face at many different sites. The work of adhesion is the work to part them, or twice the metal's surface energy if that is less. The contact angle follows from it by the Young–Dupré equation.", "method": "r²SCAN+rVV10 with PAW at 450 eV, in the DFT code. The learned potential PET-MAD searched for the face's reconstruction and the film's placing, and DFT relaxed the lowest that it found, with the ceramic's lower half held and the film's outer layers rigid. There is no dipole correction. Each material's crystal and surface energy, and an insulator's band edges, were calculated once beforehand, and aren't among this design's timed runs.", "check_against_measurements": {"summary": "The work of adhesion was compared with published wetting, mostly read at second hand (Harding 1970, Ogino 1973, Li 1992, Gladkikh 2015, and others). Nearly all is of liquid drops, whose works were divided by 0.78, the median ratio of the liquids' measured tensions to the calculated surface energies. On 46 pairs, changes were 0.73 J/m² off, against 0.84 for predicting none, but changes of substrate alone were no better than predicting none, and Fe, Co and Ni on silica came out about 1 J/m² too low. So the least change is supported only for a change of metal. A single contact angle, fitted to all pairs, does better, at 0.60. Pairs that reacted in the laboratory were left out, though some are allowed here, such as Ti on MgO. The angle was not scored, and the height and the barrier are unchecked. Three pairs that were found later, on Y₂O₃ and BaTiO₃, were missed by 0.4 to 0.6 J/m², and leave those figures nearly as they are. Only 16 of the listed crystals were compared, so the rest are unchecked, as are films of Sb, Bi and compounds.", "properties": {"work of adhesion": {"bar": "missed, with an error in a change of 0.73 J/m² where at most 0.45 was allowed, and 73% of signs right where 80% were needed", "least_change_taken_as_resolved": "0.8 J/m²"}}, "failed": {"a work of adhesion's change between two substrates": "an error in a change of 0.68 J/m², against a bar of 0.45 and 0.60 for predicting no change"}}, "known_limit": "The work to part is the strained film's, while the metal's surface energy is the unstrained one. The contact angle, the cap on the work of adhesion and any interface energy therefore mix the two, and may be biased where the strain changes the film's area by over 5%, as it does in this cell. The size of that bias wasn't calculated.", "work_of_adhesion_J_per_m2": 0.32, "work_to_part_J_per_m2": 0.32, "work_to_part_before_sides_relax_J_per_m2": 0.34, "work_to_part_by_PET_MAD_J_per_m2": 0.22, "given_back_as_sides_relax_J_per_m2": {"film": 0.0, "ceramic": 0.01}, "contact_angle_degrees": 85, "metal_surface_energy_J_per_m2": 0.3, "ceramic_surface_energy_mean_of_both_faces_J_per_m2": 0.98, "first_layer_above_highest_ceramic_atom_angstrom": 2.95, "first_layer_to_nearest_ceramic_atom": {"Sb–O": {"least_angstrom": 3.17, "mean_angstrom": 3.4, "film_atoms": 7, "film_atoms_near_the_least": 5, "near_means_within_angstrom": 0.35}, "Sb–La": {"least_angstrom": 3.66, "mean_angstrom": 3.85, "film_atoms": 7, "film_atoms_near_the_least": 6, "near_means_within_angstrom": 0.35}}, "in_the_top_angstrom_of_a_cell_of_the_bare_face": "1 O and 1 La", "area_angstrom2": 120.3, "film_principal_strains": [0.0293, 0.0293], "angle_as_laid_between_film_shortest_in_plane_bond_and_face_shortest_repeat_degrees": 19.1, "k_mesh": [3, 3, 1], "electron_barrier_with_HSE06_edges_eV": 3.13, "ceramic_HSE06_gap_on_its_mesh_eV": 5.29, "barrier_range_over_the_middle_atoms_eV": 0.22, "barrier_definition": "The bulk's HSE06 conduction edge, lined up on the electrostatic potential at the slab's middle atoms, less the slab's r²SCAN+rVV10 Fermi level. The range is the span of those atoms' line-ups. That span is between single sites of a thin, relaxed slab, and isn't the mean's error. In 173 test designs the innermost atoms alone moved the mean by at most about 0.25 eV.", "bulk_HSE06_and_r2SCAN_edges_seconds_on_16_CPUs": 53, "crystals": ["Sb is indexed in R-3m, with a = 4.328 Å, c = 11.344 Å, as DFT relaxed it. It started from the Crystallography Open Database's entry 9009655, which PET-MAD relaxed first."], "structure_relaxed_by_PET_MAD": {"cell_angstrom": [[11.786, 0.0, 0.0], [-5.893, 10.207, 0.0], [0.0, 0.0, 33.337]], "elements": ["O", "O", "O", "O", "O", "O", "O", "O", "O", "La", "La", "La", "La", "La", "La", "La", "La", "La", "O", "O", "O", "O", "O", "O", "O", "O", "O", "La", "La", "La", "La", "La", "La", "La", "La", "La", "O", "O", "O", "O", "O", "O", "O", "O", "O", "O", "O", "O", "O", "O", "O", "O", "O", "O", "La", "La", "La", "La", "La", "La", "La", "La", "La", "O", "O", "O", "O", "O", "O", "O", "O", "O", "La", "La", "La", "La", "La", "La", "La", "La", "La", "O", "O", "O", "O", "O", "O", "O", "O", "O", "Sb", "Sb", "Sb", "Sb", "Sb", "Sb", "Sb", "Sb", "Sb", "Sb", "Sb", "Sb", "Sb", "Sb", "Sb", "Sb", "Sb", "Sb", "Sb", "Sb", "Sb", "Sb", "Sb", "Sb", "Sb", "Sb", "Sb", "Sb", "Sb", "Sb", "Sb", "Sb", "Sb", "Sb", "Sb", "Sb", "Sb", "Sb", "Sb", "Sb", "Sb", "Sb"], "positions_angstrom": [[0.006, 2.272, 5.5], [-1.959, 5.675, 5.5], [-3.923, 9.077, 5.5], [3.934, 2.272, 5.5], [1.97, 5.675, 5.5], [0.006, 9.077, 5.5], [7.863, 2.272, 5.5], [5.898, 5.675, 5.5], [3.934, 9.077, 5.5], [1.982, 1.147, 6.103], [0.018, 4.549, 6.103], [-1.947, 7.951, 6.103], [5.91, 1.147, 6.103], [3.946, 4.549, 6.103], [1.982, 7.951, 6.103], [9.839, 1.147, 6.103], [7.875, 4.549, 6.103], [5.91, 7.951, 6.103], [5.874, 10.192, 7.606], [9.803, 3.388, 7.606], [7.838, 6.79, 7.606], [-1.983, 10.192, 7.606], [1.945, 3.388, 7.606], [-0.019, 6.79, 7.606], [1.945, 10.192, 7.606], [5.874, 3.388, 7.606], [3.91, 6.79, 7.606], [0.004, 2.271, 9.084], [-1.96, 5.673, 9.084], [-3.925, 9.076, 9.084], [3.933, 2.271, 9.084], [1.968, 5.673, 9.084], [0.004, 9.076, 9.084], [7.861, 2.271, 9.084], [5.897, 5.673, 9.084], [3.933, 9.076, 9.084], [1.964, 1.134, 9.743], [-0.0, 4.536, 9.743], [-1.964, 7.939, 9.743], [5.893, 1.134, 9.743], [3.929, 4.536, 9.743], [1.964, 7.939, 9.743], [9.822, 1.134, 9.743], [7.857, 4.536, 9.743], [5.893, 7.939, 9.743], [0.015, 2.26, 11.515], [-1.972, 5.662, 11.504], [-3.912, 9.073, 11.505], [3.93, 2.27, 11.517], [1.95, 5.667, 11.512], [0.007, 9.076, 11.516], [7.858, 2.287, 11.509], [5.893, 5.678, 11.506], [3.926, 9.066, 11.532], [1.968, 1.125, 12.198], [-0.017, 4.535, 12.204], [-1.959, 7.924, 12.201], [5.899, 1.137, 12.201], [3.928, 4.543, 12.2], [1.955, 7.925, 12.204], [9.814, 1.144, 12.202], [7.848, 4.546, 12.203], [5.91, 7.942, 12.196], [11.855, -0.056, 13.666], [9.844, 3.375, 13.668], [7.871, 6.826, 13.666], [4.002, 0.022, 13.7], [1.97, 3.372, 13.727], [-0.061, 6.768, 13.65], [7.873, 0.086, 13.648], [5.858, 3.488, 13.682], [3.871, 6.778, 13.671], [0.058, 2.281, 15.243], [-1.942, 5.702, 15.237], [-3.98, 9.043, 15.248], [3.922, 2.283, 15.248], [1.961, 5.689, 15.26], [-0.069, 9.149, 15.227], [7.935, 2.26, 15.234], [5.892, 5.601, 15.243], [3.924, 9.042, 15.16], [1.99, 1.098, 15.85], [0.012, 4.544, 15.844], [-1.984, 7.965, 15.845], [5.934, 1.214, 15.814], [3.898, 4.538, 15.883], [1.903, 7.993, 15.7], [9.906, 1.078, 15.748], [7.901, 4.523, 15.806], [5.836, 7.875, 15.788], [3.286, 11.834, 18.778], [7.57, 13.27, 18.667], [4.19, 16.144, 18.829], [0.898, 19.068, 18.792], [11.83, 14.717, 18.764], [8.497, 17.591, 18.775], [10.925, 10.221, 18.74], [2.513, 14.22, 20.29], [6.764, 15.655, 20.191], [3.384, 18.574, 20.283], [5.901, 11.326, 20.14], [10.985, 17.113, 20.25], [13.459, 9.82, 20.211], [10.102, 12.728, 20.105], [4.217, 9.344, 22.546], [8.426, 10.802, 22.546], [5.058, 13.718, 22.546], [1.691, 16.634, 22.546], [12.635, 12.26, 22.546], [9.268, 15.176, 22.546], [5.9, 18.092, 22.546], [3.375, 11.774, 24.056], [7.584, 13.232, 24.056], [4.217, 16.148, 24.056], [0.849, 19.065, 24.056], [11.793, 14.69, 24.056], [8.426, 17.606, 24.056], [10.952, 10.316, 24.056], [2.533, 14.204, 26.327], [6.742, 15.662, 26.327], [3.375, 18.578, 26.327], [5.9, 11.288, 26.327], [10.952, 17.12, 26.327], [13.477, 9.83, 26.327], [10.11, 12.746, 26.327], [4.217, 9.344, 27.838], [8.426, 10.802, 27.838], [5.058, 13.718, 27.838], [1.691, 16.634, 27.838], [12.635, 12.26, 27.838], [9.268, 15.176, 27.838], [5.9, 18.092, 27.838]]}, "structure_relaxed_by_DFT": {"cell_angstrom": [[11.786, 0.0, 0.0], [-5.893, 10.207, 0.0], [0.0, 0.0, 33.337]], "elements": ["O", "O", "O", "O", "O", "O", "O", "O", "O", "La", "La", "La", "La", "La", "La", "La", "La", "La", "O", "O", "O", "O", "O", "O", "O", "O", "O", "La", "La", "La", "La", "La", "La", "La", "La", "La", "O", "O", "O", "O", "O", "O", "O", "O", "O", "O", "O", "O", "O", "O", "O", "O", "O", "O", "La", "La", "La", "La", "La", "La", "La", "La", "La", "O", "O", "O", "O", "O", "O", "O", "O", "O", "La", "La", "La", "La", "La", "La", "La", "La", "La", "O", "O", "O", "O", "O", "O", "O", "O", "O", "Sb", "Sb", "Sb", "Sb", "Sb", "Sb", "Sb", "Sb", "Sb", "Sb", "Sb", "Sb", "Sb", "Sb", "Sb", "Sb", "Sb", "Sb", "Sb", "Sb", "Sb", "Sb", "Sb", "Sb", "Sb", "Sb", "Sb", "Sb", "Sb", "Sb", "Sb", "Sb", "Sb", "Sb", "Sb", "Sb", "Sb", "Sb", "Sb", "Sb", "Sb", "Sb"], "positions_angstrom": [[0.006, 2.272, 5.5], [-1.959, 5.675, 5.5], [-3.923, 9.077, 5.5], [3.934, 2.272, 5.5], [1.97, 5.675, 5.5], [0.006, 9.077, 5.5], [7.863, 2.272, 5.5], [5.898, 5.675, 5.5], [3.934, 9.077, 5.5], [1.982, 1.147, 6.103], [0.018, 4.549, 6.103], [-1.947, 7.951, 6.103], [5.91, 1.147, 6.103], [3.946, 4.549, 6.103], [1.982, 7.951, 6.103], [9.839, 1.147, 6.103], [7.875, 4.549, 6.103], [5.91, 7.951, 6.103], [5.874, 10.192, 7.606], [9.803, 3.388, 7.606], [7.838, 6.79, 7.606], [-1.983, 10.192, 7.606], [1.945, 3.388, 7.606], [-0.019, 6.79, 7.606], [1.945, 10.192, 7.606], [5.874, 3.388, 7.606], [3.91, 6.79, 7.606], [0.004, 2.271, 9.084], [-1.96, 5.673, 9.084], [-3.925, 9.076, 9.084], [3.933, 2.271, 9.084], [1.968, 5.673, 9.084], [0.004, 9.076, 9.084], [7.861, 2.271, 9.084], [5.897, 5.673, 9.084], [3.933, 9.076, 9.084], [1.964, 1.134, 9.743], [0.0, 4.536, 9.743], [-1.964, 7.939, 9.743], [5.893, 1.134, 9.743], [3.929, 4.536, 9.743], [1.964, 7.939, 9.743], [9.822, 1.134, 9.743], [7.857, 4.536, 9.743], [5.893, 7.939, 9.743], [0.01, 2.263, 11.533], [-1.97, 5.668, 11.522], [-3.918, 9.071, 11.523], [3.929, 2.268, 11.529], [1.957, 5.67, 11.528], [0.004, 9.074, 11.538], [7.859, 2.284, 11.532], [5.896, 5.673, 11.522], [3.927, 9.069, 11.558], [1.971, 1.126, 12.185], [-0.01, 4.538, 12.186], [-1.963, 7.931, 12.192], [5.898, 1.14, 12.187], [3.931, 4.541, 12.183], [1.956, 7.928, 12.188], [9.822, 1.145, 12.185], [7.856, 4.55, 12.191], [5.911, 7.935, 12.186], [11.836, -0.027, 13.668], [9.844, 3.39, 13.674], [7.862, 6.813, 13.658], [3.964, 0.009, 13.684], [1.967, 3.388, 13.708], [-0.027, 6.758, 13.657], [7.858, 0.065, 13.663], [5.848, 3.449, 13.677], [3.9, 6.772, 13.669], [0.042, 2.275, 15.176], [-1.949, 5.68, 15.191], [-3.955, 9.058, 15.198], [3.922, 2.287, 15.196], [1.954, 5.676, 15.18], [-0.044, 9.126, 15.18], [7.906, 2.259, 15.176], [5.883, 5.627, 15.196], [3.927, 9.052, 15.104], [1.986, 1.111, 15.802], [0.007, 4.533, 15.8], [-1.974, 7.957, 15.776], [5.919, 1.196, 15.783], [3.894, 4.542, 15.829], [1.922, 7.981, 15.687], [9.882, 1.091, 15.732], [7.88, 4.525, 15.751], [5.849, 7.899, 15.747], [3.327, 11.816, 18.794], [7.568, 13.259, 18.722], [4.2, 16.152, 18.832], [0.877, 19.069, 18.8], [11.827, 14.702, 18.78], [8.46, 17.585, 18.784], [10.926, 10.252, 18.761], [2.519, 14.223, 20.305], [6.746, 15.653, 20.254], [3.372, 18.573, 20.302], [5.897, 11.315, 20.216], [10.976, 17.118, 20.264], [13.463, 9.815, 20.237], [10.102, 12.737, 20.176], [4.216, 9.345, 22.48], [8.425, 10.803, 22.48], [5.058, 13.719, 22.48], [1.69, 16.635, 22.48], [12.635, 12.261, 22.48], [9.267, 15.177, 22.48], [5.9, 18.094, 22.48], [3.374, 11.775, 23.99], [7.584, 13.233, 23.99], [4.216, 16.149, 23.99], [0.849, 19.066, 23.99], [11.793, 14.691, 23.99], [8.425, 17.608, 23.99], [10.951, 10.317, 23.99], [2.532, 14.205, 26.261], [6.742, 15.663, 26.261], [3.374, 18.58, 26.261], [5.9, 11.289, 26.261], [10.951, 17.122, 26.261], [13.477, 9.831, 26.261], [10.109, 12.747, 26.261], [4.216, 9.345, 27.771], [8.425, 10.803, 27.771], [5.058, 13.719, 27.771], [1.69, 16.635, 27.771], [12.635, 12.261, 27.771], [9.267, 15.177, 27.771], [5.9, 18.094, 27.771]]}, "run_times": ["search of a film's placings with PET-MAD (132 atoms): 87 s on 16 vCPUs (AMD EPYC).", "r²SCAN+rVV10 relaxation of a slab, 5 runs (42 to 132 atoms): 57 to 666 s each on 16 vCPUs (AMD EPYC).", "r²SCAN+rVV10 levels of a slab (132 atoms): 372 s on 16 vCPUs (Intel Xeon)."]}